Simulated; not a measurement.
{"formula": "TaSe2", "space_group": "C2/m", "property": "orbital make-up of the electronic states", "method": {"name": "r²SCAN+rVV10, with Löwdin's projections of the states", "program": "our DFT code", "known_error": "In our tests on 61 crystals, our DFT code and VASP agreed within 0.05 eV on a centre and 1 point on a share nine times in ten, but another choice of orbitals often changes a share by 10 to 60% of itself, and typically moves a centre by 0.1 eV, or by 0.3 for an early metal's d and 0.7 for a metal's p."}, "notes": ["Our DFT code projects the states on free atoms' orbitals, made orthogonal by Löwdin's method, and our own script averages over energy, so counts and shares are approximate.", "A shell's centre is the mean energy of the middle 80% of its filled states, over all its element's atoms, and its marks are the means around their 10% and 90% points. Its count includes its share of the bonds, so a formally empty shell has one too.", "Energies are from the valence-band top, and states are counted down to −17 eV. A shell may have gaps between its marks, so its centre is a mean and needn't be a level. Weight in a distant band can pull a mark far out, and the centre too.", "The shares of the highest filled and the lowest empty state are means over any states that are degenerate with them. Those within 0.3 eV can differ, since a flatter band nearby can outweigh that state.", "The rest of the states lies in shells that aren't named, such as most elements' outer s, or in no orbital, as between the atoms. Most metals' empty p shells aren't projected on, so their neighbours' counts and shares take in part of that weight.", "These states are calculated without spin–orbit coupling, which would split Se 4p and Ta 5d."], "caution": "The crystal's structure or ground state is in some doubt; see the notes after the results.", "structure": {"cell": {"a": 12.292, "b": 3.403, "c": 6.768, "beta": 110.12}, "sites": [["Ta", "4i", 0.1224, 0, 0.0529], ["Se", "4i", 0.216, 0, 0.7544], ["Se", "4i", 0.4759, 0, 0.7588]], "relaxed_in": "r²SCAN+rVV10", "starting_structure": "a calculated one from the Alexandria database"}, "values": {"filled_shells": {"Ta 5d": {"electrons_per_atom": 3.8, "centre_eV": null, "lower_mark_eV": null, "upper_mark_eV": -0.5}, "Se 4p": {"electrons_per_atom": 4.4, "centre_eV": -3.54, "lower_mark_eV": -5.8, "upper_mark_eV": -1.5}}, "shares_within_0.3_eV_of_the_valence_band_top_percent": {"Ta 5d": 73, "Se 4p": 23, "the rest": 4}, "shares_within_0.3_eV_of_the_conduction_band_bottom_percent": {"Ta 5d": 70, "Se 4p": 19, "the rest": 10}, "shares_of_the_highest_filled_state_percent": {"Ta 5d": 65, "Se 4p": 32, "the rest": 2}, "shares_of_the_lowest_empty_state_percent": {"Ta 5d": 77, "Se 4p": 10, "the rest": 13}}, "ground_state": {"method": "r²SCAN+rVV10", "program": "our DFT code", "energy_above_hull_meV_per_atom": 56, "magnetic_order": "none"}, "notes_on_the_results": {"notes": ["Part of Ta 5d lies far down, among the s bands, which pull its lower mark down to −9.1 eV, and can pull its centre too, which comes out at −3.22 eV, so neither is given as a value.", "The remaining notes are on the crystal's structure and ground state.", "The crystal lies 56 meV per atom above another structure of this formula, a measured one (COD 2310532) in space group P6_3/mmc.", "In r²SCAN+rVV10, a gap as narrow as this crystal's is often half the real one, or less."]}, "run_times": {"this_property": ["Our DFT code, r²SCAN+rVV10 single point with density of states (6 atoms, 405 k-points, 2,601-point k-mesh for the density of states): 35 s on 16 vCPUs (Intel Xeon)."]}}